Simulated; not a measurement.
{"formula": "Ge5Te4Se", "space_group": "C2/m", "property": "band gap", "method": {"name": "HSE06, without phonons or spin–orbit coupling, but for the values that name the coupling", "program": "dft"}, "notes": ["The change that spin–orbit coupling makes to the gap is from HSE06 made self-consistent with it.", "In our tests on 16 gaps under 4 eV, HSE06 with the coupling was 0.2 eV narrower than measured on average, and it can be 1 eV narrower in an ionic crystal.", "Coordinates of k are in the reciprocal axes of the conventional cell."], "caution": "Some of these results are doubtful; see the notes after them.", "structure": {"cell": {"a": 13.752, "b": 4.152, "c": 10.154, "beta": 119.47}, "sites": [["Ge", "2a", 0, 0, 0], ["Ge", "4i", 0.1961, 0, 0.7915], ["Ge", "4i", 0.4053, 0, 0.5943], ["Te", "4i", 0.1962, 0, 0.3038], ["Te", "4i", 0.3963, 0, 0.0964], ["Se", "2c", 0, 0, 0.5]], "relaxed_in": "r²SCAN+rVV10", "starting_structure": "a calculated one from the Alexandria database"}, "values": {"band_gap_eV": 0.41, "gap_type": "direct", "valence_top_at": "zone-boundary point k = (1, 0, −0.5)", "conduction_bottom_at": "zone-boundary point k = (1, 0, −0.5)", "least_direct_gap_eV": 0.41, "band_gap_with_spin_orbit_eV": 0.27, "least_direct_gap_with_spin_orbit_eV": 0.27}, "ground_state": {"method": "r²SCAN+rVV10", "program": "dft", "energy_above_hull_meV_per_atom": 61, "band_gap_eV": 0.13, "band_gap_with_spin_orbit_eV": 0.0, "magnetic_order": "none"}, "notes_on_the_results": {"notes": ["In so narrow a gap the coupling may have inverted the bands, which this calculation doesn't check."], "on_the_method": {"known_error": "In our tests on 27 semiconductors to which it gave under 1 eV, HSE06 missed the measured gap by 0.2 eV on average."}}, "run_times": {"this_property": ["HSE06 single point with band energies, 6 runs (10 atoms): from 24 s (24 k-points, bands at 5 k-points) to 58 s (81 k-points, bands at 7 k-points) on 16 vCPUs (AMD EPYC), summing to 3.5 min.", "HSE06+SOC single point with band energies, 4 runs (10 atoms, 36 k-points): from 1.9 min (bands at 1 k-point) to 3.9 min (bands at 5 k-points) on 32 vCPUs (AMD EPYC), summing to 11 min.", "Together these used 6.8 vCPU-hours."]}}